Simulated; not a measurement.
{"film": "amorphous In–Ga oxide (In:Ga = 1:1)", "defect": "none", "method": "Plane-wave PAW DFT in VASP 6.6.1, with the potentials In_d, Ga_d_GW, Zn, O and H, at 450 eV, in a periodic amorphous cell of about 72 metal atoms, made self-consistent at the one k-point (¼, ¼, ¼). Each run begins with a rough one in PBEsol, which in a charged cell gives a BRMIX warning, as it starts from neutral atoms. Every run is a single point at a structure that r²SCAN relaxed in our DFT code, in a cell that a learned potential had quenched. The O K edge is the absorption of X-rays by one O's 1s electron, in the dipole approximation, as the mean of three polarisations. The cell is made self-consistent, without spin, with a whole 1s electron or half of one taken from that O and from the cell, in the meta-GGA r²SCAN or LAK. With that density held, the empty levels are found at four special k-points. A line's energy is its level, plus the cost in total energy of the whole hole in the same functional, plus one constant for each method, which puts crystalline ZnO's highest peak at 537.6 eV, the median of seven published spectra, which span 1.1 eV. Lines are Gaussians, 1 eV wide at half height, and there are no vibrations or excitations of a second electron. Everything is for 528 to 548 eV. The edge is where the cross-section first reaches 0.25 Mb, the mean energy is weighted by it, and a peak is a maximum that stands out by 3% of the highest. An initial-state shift is the depth of r²SCAN's 1s level with no hole, less the mean in the perfect cell. The O were drawn at random. In, Ga and Zn count as bonded to O within 2.65, 2.35 and 2.5 Å, and to H within 2.45, 2.2 and 2.25, and H to O within 1.3.", "film's_making": "The film is modelled by 8 cubic, periodic and stoichiometric cells of 180 atoms, with no surface and no hydrogen of their own. A learned potential cooled each from a melt, at 10 K/ps from 1,900 to 700 K, at no pressure. r²SCAN relaxed the cells to zero pressure, though a cube keeps a shear stress of about 1 GPa, and aged them: it put a vacancy (neutral, and +2) or a proton at each O, or a hydride beside each metal atom, relaxed, undid that and relaxed again, and kept any form that was over 0.04 eV lower with no O–O or metal–metal bond. A wider search can still find lower ones. A sputtered or ALD film isn't made so, and its structure may differ.", "known_errors": "At three sites in r²SCAN with a whole hole, a 3×3×3 mesh in place of the four k-points changed the cross-section by 1% on average, and moved the edge and peaks by at most 0.1 eV, though a faint peak can come or go. No larger cell was tried, and no second code has repeated a spectrum.", "lab_check": "Six measured peaks of crystalline β-Ga₂O₃, In₂O₃ and Mg(OH)₂ were compared with our nearest ones. On the scale that we had fixed beforehand, from the highest peaks of ZnO and MgO, r²SCAN's with a whole hole were 1.0 eV off on average, or 30% of the peaks' spacing, which misses our bar of 15%. That matched different peaks of MgO, so after seeing the spectra we set the scale here on ZnO alone. On it the miss is 0.5 eV (15%) with a whole hole in either functional, which is no fresh test. Half a hole does as well on the oxides, but gives no separate first peak in the hydroxide. The heights weren't checked, and we found no measured spectrum of a film like these or of a defect.", "series": "O K edges: perfect cells of amorphous In–Ga oxide (In:Ga = 1:1)", "cell": {"name": "cell 8", "atoms": "In36 Ga36 O108", "side_Å": 13.16, "film's_density_g/cm³": 6.02}, "atoms": [{"O": "atom 109", "neighbours_(and_how_many_O_each_metal_has)": "Ga at 1.80 Å (4 O), In at 2.05 Å (5 O), In at 2.21 Å (6 O)", "initial-state_shift_in_r²SCAN_eV": -0.1, "cross-section_in_Mb_at_every_0.5_eV_from_528_eV": {"r²SCAN, whole hole": "0.00 0.00 0.00 0.00 0.00 0.01 0.04 0.10 0.23 0.47 0.69 0.84 0.90 0.80 0.71 0.70 0.71 0.67 0.74 0.92 0.95 0.78 0.65 0.66 0.69 0.65 0.53 0.43 0.37 0.33 0.29 0.28 0.32 0.35 0.36 0.39 0.40 0.38 0.37 0.38 0.40"}, "peaks_in_eV_(and_Mb)": {"r²SCAN, whole hole": "533.9 (0.90), 537.8 (0.97), 540.0 (0.69)", "r²SCAN, half a hole": "534.1 (0.84), 535.8 (0.78), 537.7 (1.05), 540.0 (0.95)", "LAK, whole hole": "533.9 (0.89), 537.8 (0.92), 540.1 (0.65)"}, "edge_eV": {"r²SCAN, whole hole": 532.04, "r²SCAN, half a hole": 531.97, "LAK, whole hole": 532.0}, "mean_energy_eV": {"r²SCAN, whole hole": 538.72, "r²SCAN, half a hole": 539.04, "LAK, whole hole": 538.71}}, {"O": "atom 128", "neighbours_(and_how_many_O_each_metal_has)": "Ga at 1.88 Å (4 O), Ga at 1.91 Å (4 O), In at 2.18 Å (5 O), In at 2.26 Å (5 O)", "initial-state_shift_in_r²SCAN_eV": 0.84, "cross-section_in_Mb_at_every_0.5_eV_from_528_eV": {"r²SCAN, whole hole": "0.00 0.00 0.00 0.00 0.00 0.00 0.00 0.00 0.02 0.08 0.20 0.43 0.81 1.25 1.31 1.08 0.93 1.00 1.07 1.02 0.90 0.82 0.71 0.54 0.48 0.57 0.62 0.56 0.46 0.43 0.43 0.41 0.37 0.35 0.30 0.27 0.28 0.29 0.30 0.31 0.31"}, "peaks_in_eV_(and_Mb)": {"r²SCAN, whole hole": "534.8 (1.34), 537.0 (1.07), 540.9 (0.62)", "r²SCAN, half a hole": "537.0 (1.28), 540.9 (0.86)", "LAK, whole hole": "534.8 (1.30), 536.9 (1.01), 541.0 (0.60)"}, "edge_eV": {"r²SCAN, whole hole": 533.13, "r²SCAN, half a hole": 533.13, "LAK, whole hole": 533.08}, "mean_energy_eV": {"r²SCAN, whole hole": 538.76, "r²SCAN, half a hole": 539.2, "LAK, whole hole": 538.75}}, {"O": "atom 87", "neighbours_(and_how_many_O_each_metal_has)": "Ga at 1.89 Å (5 O), Ga at 2.00 Å (5 O), In at 2.18 Å (7 O), In at 2.29 Å (6 O)", "initial-state_shift_in_r²SCAN_eV": -0.09, "cross-section_in_Mb_at_every_0.5_eV_from_528_eV": {"r²SCAN, whole hole": "0.00 0.00 0.00 0.00 0.00 0.01 0.02 0.06 0.15 0.30 0.56 0.87 1.05 1.06 0.95 0.70 0.51 0.48 0.52 0.53 0.60 0.78 0.96 0.96 0.91 0.89 0.83 0.69 0.51 0.43 0.46 0.49 0.47 0.40 0.36 0.34 0.34 0.35 0.34 0.33 0.32"}, "peaks_in_eV_(and_Mb)": {"r²SCAN, whole hole": "534.3 (1.07), 539.2 (0.98), 543.6 (0.49)", "r²SCAN, half a hole": "534.5 (1.14), 540.8 (1.20)", "LAK, whole hole": "534.3 (1.07), 539.2 (0.93), 543.6 (0.48)"}, "edge_eV": {"r²SCAN, whole hole": 532.36, "r²SCAN, half a hole": 532.29, "LAK, whole hole": 532.35}, "mean_energy_eV": {"r²SCAN, whole hole": 539.03, "r²SCAN, half a hole": 539.37, "LAK, whole hole": 539.05}}, {"O": "atom 114", "neighbours_(and_how_many_O_each_metal_has)": "Ga at 1.94 Å (4 O), Ga at 1.95 Å (4 O), Ga at 2.17 Å (5 O), In at 2.25 Å (5 O)", "initial-state_shift_in_r²SCAN_eV": 0.86, "cross-section_in_Mb_at_every_0.5_eV_from_528_eV": {"r²SCAN, whole hole": "0.00 0.00 0.00 0.00 0.00 0.00 0.00 0.01 0.03 0.09 0.27 0.63 1.11 1.50 1.58 1.35 0.90 0.73 0.77 0.79 0.84 0.84 0.76 0.68 0.61 0.54 0.49 0.44 0.37 0.33 0.26 0.23 0.24 0.23 0.20 0.19 0.23 0.28 0.31 0.33 0.35"}, "peaks_in_eV_(and_Mb)": {"r²SCAN, whole hole": "534.9 (1.59), 538.2 (0.85)", "r²SCAN, half a hole": "535.4 (1.52), 538.2 (1.14)", "LAK, whole hole": "534.8 (1.56), 538.2 (0.81)"}, "edge_eV": {"r²SCAN, whole hole": 532.96, "r²SCAN, half a hole": 532.92, "LAK, whole hole": 532.95}, "mean_energy_eV": {"r²SCAN, whole hole": 538.23, "r²SCAN, half a hole": 538.62, "LAK, whole hole": 538.22}}, {"O": "atom 164", "neighbours_(and_how_many_O_each_metal_has)": "Ga at 1.84 Å (4 O), Ga at 2.08 Å (5 O), Ga at 2.18 Å (5 O), In at 2.23 Å (6 O)", "initial-state_shift_in_r²SCAN_eV": -0.18, "cross-section_in_Mb_at_every_0.5_eV_from_528_eV": {"r²SCAN, whole hole": "0.00 0.00 0.00 0.00 0.00 0.00 0.02 0.07 0.20 0.41 0.63 0.75 0.89 1.06 0.99 0.82 0.74 0.70 0.69 0.60 0.48 0.49 0.71 0.93 1.01 0.97 0.83 0.71 0.60 0.48 0.35 0.27 0.25 0.27 0.29 0.28 0.27 0.29 0.33 0.33 0.31"}, "peaks_in_eV_(and_Mb)": {"r²SCAN, whole hole": "534.6 (1.07), 540.1 (1.01)", "r²SCAN, half a hole": "534.8 (1.11), 536.6 (0.91), 540.4 (1.24)", "LAK, whole hole": "534.6 (1.04), 540.1 (0.97)"}, "edge_eV": {"r²SCAN, whole hole": 532.13, "r²SCAN, half a hole": 532.04, "LAK, whole hole": 532.1}, "mean_energy_eV": {"r²SCAN, whole hole": 538.68, "r²SCAN, half a hole": 539.04, "LAK, whole hole": 538.68}}, {"O": "atom 124", "neighbours_(and_how_many_O_each_metal_has)": "Ga at 1.86 Å (4 O), In at 2.09 Å (5 O), In at 2.12 Å (6 O)", "initial-state_shift_in_r²SCAN_eV": 0.07, "cross-section_in_Mb_at_every_0.5_eV_from_528_eV": {"r²SCAN, whole hole": "0.00 0.00 0.00 0.00 0.00 0.00 0.02 0.06 0.20 0.46 0.75 0.97 1.03 0.91 0.73 0.65 0.60 0.61 0.78 0.91 0.96 0.90 0.71 0.57 0.50 0.49 0.47 0.41 0.41 0.46 0.51 0.50 0.45 0.38 0.30 0.26 0.27 0.29 0.34 0.34 0.30"}, "peaks_in_eV_(and_Mb)": {"r²SCAN, whole hole": "533.9 (1.03), 538.1 (0.96), 543.2 (0.52), 547.3 (0.35)", "r²SCAN, half a hole": "534.0 (0.92), 538.1 (1.14), 543.0 (0.65), 546.9 (0.39)", "LAK, whole hole": "533.8 (1.02), 538.1 (0.90), 543.2 (0.53), 547.3 (0.34)"}, "edge_eV": {"r²SCAN, whole hole": 532.12, "r²SCAN, half a hole": 531.98, "LAK, whole hole": 532.07}, "mean_energy_eV": {"r²SCAN, whole hole": 538.6, "r²SCAN, half a hole": 538.89, "LAK, whole hole": 538.59}}, {"O": "atom 161", "neighbours_(and_how_many_O_each_metal_has)": "Ga at 1.90 Å (4 O), Ga at 1.96 Å (4 O), In at 2.13 Å (5 O)", "initial-state_shift_in_r²SCAN_eV": 0.28, "cross-section_in_Mb_at_every_0.5_eV_from_528_eV": {"r²SCAN, whole hole": "0.00 0.00 0.00 0.00 0.00 0.00 0.02 0.07 0.20 0.41 0.65 0.88 1.01 1.00 0.82 0.63 0.53 0.60 0.80 1.05 1.19 1.05 0.83 0.72 0.64 0.57 0.50 0.43 0.37 0.34 0.34 0.32 0.30 0.28 0.26 0.26 0.26 0.26 0.28 0.32 0.35"}, "peaks_in_eV_(and_Mb)": {"r²SCAN, whole hole": "534.2 (1.03), 538.0 (1.19)", "r²SCAN, half a hole": "534.4 (0.97), 538.1 (1.46)", "LAK, whole hole": "534.2 (1.00), 538.0 (1.16)"}, "edge_eV": {"r²SCAN, whole hole": 532.14, "r²SCAN, half a hole": 532.03, "LAK, whole hole": 532.09}, "mean_energy_eV": {"r²SCAN, whole hole": 538.42, "r²SCAN, half a hole": 538.77, "LAK, whole hole": 538.41}}, {"O": "atom 104", "neighbours_(and_how_many_O_each_metal_has)": "Ga at 1.85 Å (5 O), Ga at 2.02 Å (5 O), In at 2.19 Å (6 O), In at 2.31 Å (6 O)", "initial-state_shift_in_r²SCAN_eV": -0.01, "cross-section_in_Mb_at_every_0.5_eV_from_528_eV": {"r²SCAN, whole hole": "0.00 0.00 0.00 0.00 0.00 0.00 0.01 0.04 0.10 0.19 0.33 0.66 1.04 1.15 1.04 1.02 1.04 0.99 0.85 0.77 0.77 0.72 0.70 0.72 0.72 0.63 0.52 0.43 0.35 0.31 0.31 0.32 0.34 0.31 0.27 0.28 0.30 0.31 0.33 0.36 0.37"}, "peaks_in_eV_(and_Mb)": {"r²SCAN, whole hole": "534.4 (1.16)", "r²SCAN, half a hole": "536.3 (1.15), 539.5 (1.06)", "LAK, whole hole": "534.4 (1.14), 543.9 (0.34)"}, "edge_eV": {"r²SCAN, whole hole": 532.77, "r²SCAN, half a hole": 532.75, "LAK, whole hole": 532.79}, "mean_energy_eV": {"r²SCAN, whole hole": 538.57, "r²SCAN, half a hole": 538.92, "LAK, whole hole": 538.57}}], "mean_spectrum_of_those_atoms": {"cross-section_in_Mb_at_every_0.5_eV_from_528_eV": {"r²SCAN, whole hole": "0.00 0.00 0.00 0.00 0.00 0.00 0.02 0.05 0.14 0.30 0.51 0.75 0.98 1.09 1.02 0.87 0.74 0.72 0.78 0.82 0.84 0.80 0.75 0.72 0.70 0.66 0.60 0.51 0.43 0.39 0.37 0.35 0.34 0.32 0.29 0.28 0.29 0.31 0.32 0.34 0.34", "r²SCAN, half a hole": "0.00 0.00 0.00 0.00 0.00 0.01 0.04 0.09 0.18 0.30 0.47 0.66 0.84 0.97 0.98 0.92 0.86 0.87 0.90 0.94 0.99 0.97 0.94 0.92 0.91 0.89 0.82 0.70 0.59 0.53 0.48 0.46 0.42 0.38 0.35 0.34 0.35 0.36 0.38 0.38 0.38", "LAK, whole hole": "0.00 0.00 0.00 0.00 0.00 0.00 0.02 0.06 0.15 0.31 0.51 0.74 0.97 1.07 0.99 0.85 0.72 0.70 0.74 0.78 0.79 0.76 0.72 0.69 0.67 0.64 0.59 0.50 0.43 0.39 0.37 0.35 0.34 0.32 0.29 0.28 0.29 0.30 0.32 0.33 0.33"}, "peaks_in_eV_(and_Mb)": {"r²SCAN, whole hole": "534.5 (1.09), 537.9 (0.84)", "r²SCAN, half a hole": "534.8 (0.99), 538.1 (0.99)", "LAK, whole hole": "534.5 (1.07), 537.9 (0.79)"}, "edge_eV": {"r²SCAN, whole hole": 532.36, "r²SCAN, half a hole": 532.31, "LAK, whole hole": 532.34}, "mean_energy_eV": {"r²SCAN, whole hole": 538.63, "r²SCAN, half a hole": 538.98, "LAK, whole hole": 538.63}}, "run_times": ["r²SCAN ground state, with core levels and field gradients, in VASP (180 atoms): 702 s on 16 vCPUs (AMD EPYC).", "r²SCAN single point with a core hole, and its absorption at that density, in VASP, 8 runs (180 atoms): 1,653 to 3,992 s each on 16 vCPUs (AMD EPYC, Intel Xeon).", "r²SCAN single point with half a core hole, and its absorption at that density, in VASP, 8 runs (180 atoms): 2,004 to 2,949 s each on 16 vCPUs (AMD EPYC, Intel Xeon).", "LAK single point with a core hole, and its absorption at that density, in VASP, 8 runs (180 atoms): 1,871 to 3,345 s each on 16 vCPUs (AMD EPYC).", "LAK ground state, with core levels and field gradients, in VASP (180 atoms): 695 s on 16 vCPUs (Intel Xeon)."]}